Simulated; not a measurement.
{"formula": "ZrPtGa", "space_group": "P-62c", "property": "vacancy", "of": {"defect": "Ga vacancy", "ends_as": "Pt on Ga's site beside a vacancy of Pt", "charge": 0}, "method": {"name": "r²SCAN supercell, relaxed in a fixed cell", "program": "dft", "known_error": "In 25 pure metals the vacancy's energy was 0.3 eV from the measured one on average and up to 1.1 eV off; no alloy or metallic compound was checked, and of magnetic compounds only two oxides, whose O vacancies were 0.3 and 0.9 eV too high."}, "notes": ["It is in a supercell of 54 atoms that repeats every 10.1 Å.", "In the compound the chemical potential of Ga is at most its element's, and wherever it is lower, the vacancy costs less by as much.", "The values leave out spin–orbit coupling."], "structure": {"cell": {"a": 7.156, "c": 7.122}, "sites": [["Zr", "6h", 0.0219, 0.4087, 0.25], ["Pt", "2b", 0, 0, 0.25], ["Pt", "4f", "1/3", "2/3", 0.5316], ["Ga", "6g", 0.7332, 0, 0]], "relaxed_in": "r²SCAN", "starting_structure": "a calculated one from the Materials Project"}, "values": {"formation_energy_with_its_atom_put_in_its_element_eV": 2.55, "the_same_with_no_atom_moved_eV": 2.73, "element_as": "α-Ga (space group Cmce)", "change_of_net_moment_muB": 0.0}, "ground_state": {"method": "r²SCAN", "program": "dft", "energy_above_hull_meV_per_atom": 0, "magnetic_order": "none"}, "notes_on_the_results": {"notes": ["Relaxing moves the nearest atoms: 4 Pt by between 2.03 Å inwards and 0.08 Å outwards; 4 Zr by between 0.14 Å inwards and 0.06 Å outwards. One Pt atom moves into the empty site and leaves its own, so the defect is an antisite beside a vacancy of Pt. The distances that shorten by 0.4 Å or more, to under 3.6 Å, are 1 Pt–Zr from 4.31 to 2.85 Å, 1 Pt–Zr from 4.56 to 3.20 Å, 1 Pt–Pt from 3.56 to 2.84 Å, 1 Pt–Zr from 4.56 to 3.31 Å, 1 Pt–Pt from 4.41 to 2.91 Å, 1 Pt–Zr from 5.59 to 3.39 Å and 1 more, which may include new bonds.", "A learned potential (PET-OMat) gave DFT its first guess. It also pushed the atoms around this vacancy to look for other minima, and the lowest that it reached in that way led DFT to the form that counts. Such a search can miss a still lower one. Also relaxed: the same site from its first guess, 0.02 eV higher (its largest move is Pt's 0.11 Å).", "The remaining notes are on the crystal's structure and ground state.", "Spin–orbit coupling takes the ground state's density of states at the Fermi level from 0.36 to 0.27 per eV per atom."]}, "run_times": {"this_property": ["The learned potential PET-OMat, relaxations of a supercell with a vacancy (53 atoms, 1 defect position): 24 s on 16 vCPUs (Intel Xeon).", "r²SCAN relaxation in a fixed cell, 3 runs (3×3×3 k-mesh, 6 steps): from 72 s (54 atoms) to 3.6 min (53 atoms) on 16 vCPUs, summing to 7.8 min.", "r²SCAN single point, 8 runs: from 36 s (53 atoms, 3×3×3 k-mesh) to 8.6 min (53 atoms, 175 k-points) on 16 vCPUs, summing to 25 min.", "r²SCAN single point (18 atoms, 81 k-points): 47 s on 4 vCPUs (Intel Xeon).", "Together these used 9.0 vCPU-hours.", "Its runs, timed or not, include those on the perfect crystal, but not any shared ones behind its element's energy."]}}